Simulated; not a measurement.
{"formula": "Ag2In2SeS3", "space_group": "C2", "property": "point defect", "of": {"defect": "Ni on In's site"}, "method": {"name": "DD-RSH-CAM supercell at one k-point, with the atoms held where r²SCAN+rVV10 left them after a search in PBEsol, and corrected for its size", "program": "VASP 6.6.1, with our DFT code for the band gap and the permittivities, and pydefect 0.10.1 for the correction", "known_error": "Only four levels of V to Ni in semiconductors were checked, which were 0.5 eV from measured ones on average and up to 1.2."}, "notes": ["Charges from +3 to −3 were calculated, in a supercell of 48 atoms whose images lie 10.9 Å apart. There, at one mean-value k-point, away from Γ, VASP relaxed 33 defect structures with PBEsol, and then, with r²SCAN+rVV10, the best at each charge that the defect held. A relaxation stops, often at its first step in the second functional, once it is predicted to gain under 4 meV more in the first or 8 meV in the second, and that gain is counted. One that runs out of steps may have up to 50 meV left. The size correction (after Kumagai and Oba) uses a static permittivity of 9.8 to 10.5 by axis.", "VASP then ran DD-RSH-CAM on four of the defect's structures and on the perfect cell, with the atoms held. Those are the states that were stable in r²SCAN or might become so, with any other spin that lay lowest in PBEsol but that neither of the two could hold, and the hybrid hasn't tested any other charge. The valence-band top is the perfect cell's highest level, moved by r²SCAN's step from its k-point to the true top, and the gap of 1.8 eV is DD-RSH-CAM's by our DFT code. DD-RSH-CAM's share of exact exchange falls from 100% at short range to 14% at long range, which is the inverse of the crystal's electronic permittivity, and is half way between at 0.4 Å.", "The remaining notes are on the crystal's structure and ground state.", "r²SCAN+rVV10 puts Cu's and Ag's filled d levels too high, so such a compound's gap is typically 0.6 to 1.1 eV too narrow, and can close."], "caution": "Some of these results are doubtful; see the notes after them.", "structure": {"cell": {"a": 12.827, "b": 5.879, "c": 5.974, "beta": 117.4}, "sites": [["Ag", "4c", 0.1346, 0, 0.8647], ["In", "4c", 0.1251, 0.4866, 0.377], ["Se", "2a", 0, 0.7459, 0], ["S", "2b", 0, 0.2502, 0.5], ["S", "4c", 0.2479, 0.2338, 0.2631]], "relaxed_in": "r²SCAN+rVV10", "starting_structure": "a calculated one from the Open Quantum Materials Database"}, "values": {"stable_charges": null, "transition_levels": null}, "ground_state": {"method": "r²SCAN+rVV10", "program": "our DFT code", "energy_above_hull_meV_per_atom": 7, "magnetic_order": "none"}, "notes_on_the_results": {"notes": ["Its levels in DD-RSH-CAM aren't settled, since at a charge of 0 a carrier has a wide orbital, which in so small a cell gains up to 0.2 eV too much by exchange with itself.", "Counting from the valence-band top, the study from r²SCAN+rVV10's energies, in HSE06's gap of 1.3 eV, has (0/−1) at 0.82 eV. That puts (0/−1) 0.53 eV below HSE06's conduction-band bottom.", "These further numbers aren't settled. By DD-RSH-CAM's own states, at +2, +1, 0 and −1, (0/−1) lies 0.21 eV above the valence-band top. The energy of so spread a hole depends on the cell. At its one k-point, the perfect crystal's highest filled level lies 0.22 eV below the valence-band top, and the hole gains up to 0.25 eV by exchange with itself."]}, "run_times": {"this_property": ["Our DFT code, r²SCAN DFPT permittivity and Born charges with their ground state (8 atoms, 200 k-points, further k-points of its own for the field's response): 87 s on 16 vCPUs (AMD EPYC).", "Our DFT code, RPA@r²SCAN dielectric matrix at one q-point with its ground state (8 atoms, 4 k-points, 834 empty bands, 150 eV screening cutoff): 19 s on 16 vCPUs (AMD EPYC).", "Our DFT code, DD-RSH-CAM single point (8 atoms, 75 k-points): 96 s on 16 vCPUs (AMD EPYC).", "Our DFT code, DD-RSH-CAM's screened stand-in single point with band energies (8 atoms, 75 k-points, bands at 1 k-point): 1.9 min on 16 vCPUs (AMD EPYC).", "Our DFT code, r²SCAN single point, 2 runs (8 atoms): 11 s (48 k-points) and 28 s (200 k-points) on 4 vCPUs (AMD EPYC).", "Our DFT code, r²SCAN single point with band energies (8 atoms, 128 k-points, bands at 194 k-points): 14 s on 16 vCPUs (AMD EPYC).", "Our DFT code, r²SCAN single point with band energies, 2 runs (8 atoms): 16 s (128 k-points, bands at 5 k-points) and 19 s (5×5×5 k-mesh, bands at 4 k-points) on 4 vCPUs (AMD EPYC).", "Our DFT code, HSE06 single point with band energies (8 atoms, 75 k-points, bands at 1 k-point): 1.7 min on 16 vCPUs (AMD EPYC).", "Our DFT code, r²SCAN DFPT Γ-point phonons, permittivity and Born charges with their ground state (8 atoms, 200 k-points, further k-points of its own for the field's response): 1.9 min on 16 vCPUs (AMD EPYC).", "pydefect, finite-size charge corrections, 41 runs: 2 to 4 s each on 4 vCPUs (AMD EPYC), summing to 2.1 min.", "Its runs, timed or not, include those on the perfect crystal, and the semilocal search for the defect's structures."]}}